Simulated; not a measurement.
{"fragment": "CH3C(O)CHCCH", "formula": "C5H5O", "face": "IrAl(110)", "about": "Part of a network of reactions for the thermal atomic layer deposition of IrAl on itself. The slab was cut from the crystal at rev-vdW-DF2's lattice (a = 3.006 Å), and is 6.5 Å thick, with its lowest 50% of atoms held and Al and Ir outermost. In rev-vdW-DF2 it had the lowest surface energy, by only 1 to 3%, of 8 endings of 5 low-index faces that aren't polar, each in its smallest cell, at chemical potentials midway between those of the film's equilibria with its two neighbouring solids. In rev-vdW-DF2's tests of this slab with Cl, CO and an adatom, a finer k-mesh than the energies' moved an energy of adsorption by up to 0.04 eV (2.2%), a wider cell (where the site was the same) by 0.02 eV (1.0%), and more held layers by 0.08 eV (4.1%), where the percentages are of those energies' mean size.", "method": "Plane-wave PAW DFT. rev-vdW-DF2 made the structures and vibrations, from starts that learned potentials proposed, and r²SCAN+rVV10, optB88-vdW and RPBE are single points on those structures. optB88-vdW is close kin to rev-vdW-DF2, so their agreement shows little, and RPBE has no dispersion, so it binds large fragments too weakly. A star marks what is adsorbed. Each fragment is alone in its cell on a clean face, where a film that grows is crowded and rough. Energies are electronic, with no zero-point energy unless they say so. The slab is Al32Ir32, with its lowest 32 atoms held, in a cell of 1.02 nm² by 25 Å, with a dipole correction. Its k-mesh is 2×2 shifted for structures and 3×3 for energies, which are extrapolated from a Gaussian smearing of 0.2 eV. Each energy had a search for lower electronic states. rev-vdW-DF2's also tested for a magnet, and the other methods have spin only where it found one. Free molecules and solids were relaxed in rev-vdW-DF2 too, in cells and meshes of their own, and each method has one cutoff for them and the slab. Atoms count as bonded within 1.22 times the sum of their covalent radii plus 0.1 Å, and hollows of different stacking aren't told apart. Wavenumbers are with the slab held still, so by the reduced mass the stretch of a bond to one of its atoms is too low, by up to about half where that atom is much the lighter.", "search": "The learned potential PET-MAD relaxed 112 starts, which were made by docking it at random sites. It then tried 96 changes to the lowest. Another learned potential relaxed 144 more starts. DFT relaxed 5 of the proposed structures.", "known_errors": ["Against 9 binding energies of H, O and small molecules on Ru, Rh and Ir, derived from measurements, the mean absolute error was 0.33 eV (29% of the mean size) in rev-vdW-DF2, 0.49 (43%) in r²SCAN+rVV10, 0.33 (29%) in optB88-vdW and 0.29 (25%) in RPBE. In rev-vdW-DF2, all of them were too strong. RPBE's error is mostly that of NH₃ and two alkanes, which it binds too weakly or not at all. In rev-vdW-DF2, 7 differences between them of over 0.2 eV (0.61 on average) were 25% off, and 100% had the right sign. So rev-vdW-DF2 missed our pass mark (0.2 eV and 25%, with differences under 50% off and 85% right in sign). Trends between faces are barely tested. No measured case had a halogen, a precursor or a large ligand, or was on Mo or a compound.", "A random 75 early fragments were searched again, about three times as hard and from another seed. In rev-vdW-DF2 that found a state over 0.1 eV lower (3% of a mean formation energy) in 6 of them, by at most 0.8 eV. The larger ones among them had had about 50 to 65 starts on PET-MAD, where later ones have 112."], "formation_energy_eV": {"reaction": "5 CH4(g) + H2O(g) → CH3C(O)CHCCH* + 8.5 H2(g)", "rev-vdW-DF2": 4.54, "r²SCAN+rVV10": 5.0, "optB88-vdW": 4.52, "RPBE": 6.45, "range": "1.93 eV, 38% of their mean size (0.48 eV without RPBE)", "signs": "agree"}, "in_rev-vdW-DF2": {"bonded": "C to 2 Al and 1 Ir (×2); O to 1 Al and 1 Ir", "bonds_to_the_slab_Å": {"C1–Ir(s)": [2.1], "C1–Al(s)": [2.28, 2.3], "C3–Ir(s)": [2.09], "C3–Al(s)": [2.27, 2.35], "O11–Al(s)": [1.96], "O11–Ir(s)": [2.19]}, "own_bonds_Å": {"C1–C3": 1.41, "C3–C4": 1.45, "C4–C6": 1.36, "C6–C7": 1.49, "C6–O11": 1.37}, "bader_charge_e": -1.64, "bader_charges_e": {"C1": -0.57, "C3": -0.49, "C4": -0.0, "C6": 0.49, "C7": 0.04, "O11": -1.26}, "work_function_eV": {"clean": 5.22, "with_it": 4.28}, "d_band_centre_of_the_bonded_atoms_when_clean_eV": -1.69, "largest_move_of_a_slab_atom_Å": 0.18, "wavenumbers_cm-1": "50 136 149 191 215 243 260 323 420 473 479 579 615 642 776 835 906 982 1020 1054 1122 1182 1241 1322 1361 1417 1425 1591 2935 2980 2986 3045 3066", "poses_and_their_eV_above_it_on_the_structures_mesh": [["C to 2 Al and 1 Ir (×2); O to 1 Al and 1 Ir", 0.0], ["C to 1 Al and 2 Ir; C to 1 Ir; O to 1 Al", 0.33], ["C to 2 Al and 1 Ir (×2); C to 1 Ir (×2); O to 1 Al and 1 Ir", 0.39], ["C to 1 Al and 1 Ir (×2); O to 1 Al", 0.39], ["C to 2 Al and 1 Ir (×2); O to 1 Al and 1 Ir", 0.47]], "structure_Å": "C1 0.00 0.00 1.38; H2 -0.41 0.25 2.37; C3 1.11 -0.87 1.40; C4 1.63 -1.45 2.63; H5 1.16 -1.19 3.58; C6 2.62 -2.38 2.60; C7 3.17 -3.14 3.75; H8 3.01 -4.22 3.60; H9 4.26 -2.99 3.83; H10 2.70 -2.84 4.69; O11 3.21 -2.68 1.40; Al(s) -0.38 -1.72 -0.07; Al(s) 1.54 0.95 -0.04; Ir(s) -1.11 0.84 -0.20; Ir(s) 2.23 -1.58 -0.22; Al(s) 3.22 -4.12 0.07"}, "run_times": ["a search for a fragment's poses with the learned potential PET-MAD (75 atoms): 448 s on 16 vCPUs (AMD EPYC).", "relaxations with a learned potential, and not DFT (75 atoms): 27 s on one shared H100.", "rev-vdW-DF2 relaxation of a slab, 6 runs (64 to 75 atoms): 18 to 1,245 s each on 16 vCPUs (AMD EPYC, Intel Xeon).", "rev-vdW-DF2 single point on a slab, with a search for lower electronic states, 3 runs (64 to 75 atoms): 13 to 170 s each on 16 vCPUs (AMD EPYC).", "r²SCAN+rVV10 single point on a slab, with a search for lower electronic states, 2 runs (64 to 75 atoms): 79 to 102 s each on 16 vCPUs (AMD EPYC).", "optB88-vdW single point on a slab, with a search for lower electronic states, 2 runs (64 to 75 atoms): 30 to 93 s each on 16 vCPUs (AMD EPYC, Intel Xeon).", "RPBE single point on a slab, with a search for lower electronic states, 2 runs (64 to 75 atoms): 19 to 62 s each on 16 vCPUs (AMD EPYC, Intel Xeon).", "rev-vdW-DF2 force constants of an adsorbate by finite differences in the DFT code, 2 runs (75 atoms): 464 to 654 s each on 16 vCPUs (Intel Xeon)."]}